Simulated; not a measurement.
{"formula": "Ga2AsP", "space_group": "I-42d", "property": "electric field gradients and quadrupole couplings", "method": {"name": "r²SCAN", "program": "dft", "known_error": "In our tests on 74 crystals, 83 quadrupole couplings of various elements lay typically 10% from the measured ones, and within 25% four times in five, though small ones can be far off."}, "notes": ["The gradients are for atoms at rest. Vzz is the tensor's principal value of largest size. A coupling is the size of eQVzz/h, for the isotope's tabulated quadrupole moment Q (Stone, IAEA, INDC(NDS)-0833, 2021).", "The remaining notes are on the crystal's structure and ground state.", "The gap in r²SCAN is typically 20 to 30% too narrow, by our tests."], "caution": "Some of these results are doubtful; see the notes after them.", "values": {"sites": {"Ga": {"Vzz_1e21_V_per_m2": -1.0, "asymmetry": 0.93, "isotope": "69Ga", "quadrupole_coupling_size_MHz": 4.13, "highest_NQR_line_MHz": 2.34}, "As": {"Vzz_1e21_V_per_m2": -0.49, "asymmetry": 0.0, "Vzz_axis": "along c", "isotope": "75As", "quadrupole_coupling_size_MHz": 3.67, "highest_NQR_line_MHz": 1.83}, "P": {"Vzz_1e21_V_per_m2": 0.21, "asymmetry": 0.0}}}, "structure": {"cell": {"a": 5.558, "c": 11.105}, "sites": [["Ga", "8d", 0.2621, 0.25, 0.125], ["As", "4a", 0, 0, 0], ["P", "4b", 0, 0, 0.5]], "relaxed_in": "r²SCAN", "starting_structure": "a calculated one from the Alexandria database"}, "ground_state": {"method": "r²SCAN", "program": "dft", "energy_above_hull_meV_per_atom": 3, "magnetic_order": "none"}, "notes_on_the_results": {"notes": ["By Löwdin's projections, As's p orbital along the axis of Vzz holds 1.22 electrons, and the two across it 1.21 each on average. These counts move charge from anions to cations, so they compare only between sites with like neighbours, and to about 0.03 electron. So small an imbalance says little about the gradient.", "Where the asymmetry is near 1, Vzz's sign and axis say little.", "The remaining notes are on the crystal's structure and ground state.", "An estimate puts this formula's other structure higher. It rests on a stored DFT result in the DFT code's r²SCAN+rVV10, shifted by a fit to the scale of the DFT code's r²SCAN. Only the shift depends on a structure that a learned potential relaxed."]}, "run_times": {"this_property": ["r²SCAN single point with electric field gradients (8 atoms, 245 k-points): 18 s on 4 vCPUs (Intel Xeon).", "r²SCAN single point (8 atoms, 245 k-points): 26 s on 4 vCPUs (Intel Xeon).", "Together these used 2.9 vCPU-minutes."]}}